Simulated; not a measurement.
{"formula": "Sr5In2Bi6", "space_group": "Pbam", "property": "orbital make-up of the electronic states", "method": {"name": "r²SCAN+rVV10, with Löwdin's projections of the states", "program": "our DFT code", "known_error": "In our tests on 61 crystals, our DFT code and VASP agreed within 0.05 eV on a centre and 1 point on a share nine times in ten, but another choice of orbitals often changes a share by 10 to 60% of itself, and typically moves a centre by 0.1 eV, or by 0.3 for an early metal's d and 0.7 for a metal's p."}, "notes": ["Our DFT code projects the states on free atoms' orbitals, made orthogonal by Löwdin's method, and our own script averages over energy, so counts and shares are approximate.", "A shell's centre is the mean energy of the middle 80% of its filled states, over all its element's atoms, and its marks are the means around their 10% and 90% points. Its count includes its share of the bonds, so a formally empty shell has one too.", "Energies are from the Fermi level, and states are counted down to −17 eV. A shell may have gaps between its marks, so its centre is a mean and needn't be a level. Weight in a distant band can pull a mark far out, and the centre too.", "Densities of states are of both spins, and are converged to about 5%, except beside narrow peaks and in dips. Those at the Fermi level are averaged over about 0.1 eV, so beside a steep edge they take in its tail.", "The rest of the states lies in shells that aren't named, such as most elements' outer s, or in no orbital, as between the atoms. Most metals' empty p shells aren't projected on, so their neighbours' counts and shares take in part of that weight.", "The empty d shell of Sr is projected on for the shares, and not for the counts.", "The d shell of Sr is wide enough to take in part of the neighbours' states, so its weight at the Fermi level can be too high.", "These states are calculated without spin–orbit coupling, which would split Bi 6p and In 5p."], "structure": {"cell": {"a": 7.837, "b": 24.669, "c": 4.758}, "sites": [["Sr", "2a", 0, 0, 0], ["Sr", "4g", 0.0355, 0.4112, 0], ["Sr", "4g", 0.2311, 0.2448, 0], ["In", "4h", 0.1807, 0.1208, 0.5], ["Bi", "4g", 0.0386, 0.8642, 0], ["Bi", "4h", 0.0077, 0.6882, 0.5], ["Bi", "4h", 0.1956, 0.5024, 0.5]], "relaxed_in": "r²SCAN+rVV10", "starting_structure": "a calculated one from the Materials Project"}, "values": {"filled_shells": {"In 5s": {"electrons_per_atom": 1.2, "centre_eV": -5.61, "lower_mark_eV": -9.6, "upper_mark_eV": -4.2}, "In 5p": {"electrons_per_atom": 2.0, "centre_eV": null, "lower_mark_eV": null, "upper_mark_eV": -1.2}, "Bi 6s": {"electrons_per_atom": 1.8, "centre_eV": -10.47, "lower_mark_eV": -11.5, "upper_mark_eV": -8.2}, "Bi 6p": {"electrons_per_atom": 4.2, "centre_eV": -1.78, "lower_mark_eV": -3.8, "upper_mark_eV": -0.6}}, "states_at_the_fermi_level_per_eV_per_atom": 0.16, "mean_states_per_eV_per_atom_in_ranges_from_the_fermi_level": {"−1.5 to 0 eV": 0.68, "−0.3 to 0 eV": 0.2, "0 to 0.3 eV": 0.11, "0 to 1.5 eV": 0.22}, "shares_at_the_fermi_level_percent": {"Bi 6p": 72, "Sr 4d": 19, "In 5p": 3, "Bi 6s": 2, "the rest": 4}, "states_at_the_fermi_level_per_eV_per_atom_of_its_element": {"Sr 4d": 0.083, "In 5s": 0.003, "In 5p": 0.029, "Bi 6s": 0.007, "Bi 6p": 0.26}}, "ground_state": {"method": "r²SCAN+rVV10", "program": "our DFT code", "energy_above_hull_meV_per_atom": 0, "magnetic_order": "none"}, "notes_on_the_results": {"notes": ["Part of In 5p lies far down, among the s bands, which pull its lower mark down to −10.4 eV, and can pull its centre too, which comes out at −3.25 eV, so neither is given as a value.", "Within 1.5 eV of the Fermi level the density of states, per eV and atom and averaged over about 0.1 eV, is highest (1.12) at −1.35 eV. It stays above half of that from −2.68 to −0.63 eV, which reaches beyond those 1.5 eV. Within 1.5 eV of the Fermi level it is lowest (0.087) at +0.30 eV."]}, "run_times": {"this_property": ["Our DFT code, r²SCAN+rVV10 single point with density of states, 2 runs (26 atoms, 120 k-points, 378-point k-mesh for the density of states): 2.9 to 3.2 min each on 16 vCPUs (AMD EPYC).", "Of these, the runs added for the analysis of the shells (methods run: r²SCAN+rVV10) used 47 vCPU-minutes.", "Of these, the runs added for the analysis of the Fermi level (methods run: r²SCAN+rVV10) used 51 vCPU-minutes.", "A calculation may also rest on runs that weren't added for it."]}}